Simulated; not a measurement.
{"formula": "ScFeRh14", "space_group": "P4/mmm", "property": "Bader charges", "method": {"name": "r²SCAN, with Bader's analysis of the density", "program": "our DFT code", "known_error": "In our tests on over 100 crystals, our DFT code's and VASP's mean charges of an element differed by 0.01 e in the median, and by about 0.3 e at most, in perchlorates, where our DFT code's match a calculation with all the electrons."}, "notes": ["Sites are numbered by element in the order of the structure's list, and are given only where an element's atoms differ by 0.05 e or more.", "A Bader charge is not an oxidation state: in a salt it's usually smaller, and in an alloy it also counts how the atoms share the space.", "Our own script averages the atoms' charges, and gives any maximum of the density on a bond between two like atoms of a non-metal or metalloid to those atoms.", "Electrons between the atoms, as in an electride, count as an atom's unless the density has a maximum there.", "The remaining notes are on the crystal's structure and ground state.", "r²SCAN puts the magnetic metals Cr, Fe and Co too low in energy beside many of their compounds, so one that has been made can seem unstable, most of all where that element is among its competing phases.", "r²SCAN can give a metal moments that are too large, or that the real one lacks, and can choose the wrong order."], "values": {"mean_charges_e": {"Sc": 1.58, "Fe": 0.78, "Rh": -0.17}, "charges_of_unlike_sites_e": {"Rh1": 0.02, "Rh2": 0.05, "Rh3": -0.04, "Rh4": -0.38, "Rh5": -0.2}, "mean_basin_volumes_Å3": {"Sc": 9.0, "Fe": 10.3, "Rh": 14.6}}, "structure": {"cell": {"a": 5.386, "c": 7.687}, "sites": [["Sc", "1a", 0, 0, 0], ["Fe", "1c", 0.5, 0.5, 0], ["Rh", "1b", 0, 0, 0.5], ["Rh", "1d", 0.5, 0.5, 0.5], ["Rh", "2e", 0, 0.5, 0.5], ["Rh", "2f", 0, 0.5, 0], ["Rh", "8r", 0.2529, 0.2529, 0.2542]], "relaxed_in": "r²SCAN", "starting_structure": "a calculated one from the Alexandria database"}, "ground_state": {"method": "r²SCAN", "program": "our DFT code", "energy_above_hull_meV_per_atom": 45, "magnetic_order": "antiferromagnetic"}, "run_times": {"this_property": ["Our DFT code, r²SCAN single point with Bader charges (32 atoms, 360 k-points, spin-polarised): 3.1 min on 16 vCPUs (Intel Xeon)."]}}